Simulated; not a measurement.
{"formula": "Ac2MgSnO6", "space_group": "P2_1/c", "property": "electric field gradients and quadrupole couplings", "method": {"name": "r²SCAN", "program": "dft", "known_error": "In our tests on 74 crystals, 83 quadrupole couplings of various elements lay typically 10% from the measured ones, and within 25% four times in five, though small ones can be far off."}, "notes": ["The gradients are for atoms at rest. Vzz is the tensor's principal value of largest size. A coupling is the size of eQVzz/h, for the isotope's tabulated quadrupole moment Q (Stone, IAEA, INDC(NDS)-0833, 2021). A site's number counts its element's sites in the structure's order.", "Spin–orbit coupling is left out, which can move the gradients at and beside Sn. In our tests it moved some heavy elements' by next to nothing, and Bi's in Bi₂Se₃ by over half.", "We haven't compared a gradient at Ac with measurement, so the known error doesn't cover it.", "The remaining notes are on the crystal's structure and ground state.", "The gap in r²SCAN is typically 20 to 30% too narrow, by our tests."], "caution": "Some of these results are doubtful; see the notes after them.", "values": {"sites": {"Mg": {"Vzz_1e21_V_per_m2": -0.157, "asymmetry": 0.35, "Vzz_axis": "at 41° to its shortest bond (to O)", "isotope": "25Mg", "quadrupole_coupling_size_MHz": 0.757, "highest_NQR_line_MHz": 0.222}, "Ac": {"Vzz_1e21_V_per_m2": -22.7, "asymmetry": 0.15}, "Sn": {"Vzz_1e21_V_per_m2": 0.86, "asymmetry": 0.95}, "O1": {"Vzz_1e21_V_per_m2": 4.28, "asymmetry": 0.35, "isotope": "17O", "quadrupole_coupling_size_MHz": 2.65, "highest_NQR_line_MHz": 0.776}, "O2": {"Vzz_1e21_V_per_m2": 4.24, "asymmetry": 0.32, "isotope": "17O", "quadrupole_coupling_size_MHz": 2.62, "highest_NQR_line_MHz": 0.772}, "O3": {"Vzz_1e21_V_per_m2": 4.48, "asymmetry": 0.34, "isotope": "17O", "quadrupole_coupling_size_MHz": 2.78, "highest_NQR_line_MHz": 0.815}}}, "structure": {"cell": {"a": 5.771, "b": 5.756, "c": 9.972, "beta": 125.32}, "sites": [["Mg", "2a", 0, 0, 0], ["Ac", "4e", 0.2439, 0.0218, 0.7497], ["Sn", "2d", 0.5, 0, 0.5], ["O", "4e", 0.1885, 0.2235, 0.4621], ["O", "4e", 0.2389, 0.7254, 0.4617], ["O", "4e", 0.3221, 0.0123, 0.2516]], "relaxed_in": "r²SCAN", "starting_structure": "a calculated one from the Alexandria database"}, "ground_state": {"method": "r²SCAN", "program": "dft", "energy_above_hull_meV_per_atom": 0, "magnetic_order": "none"}, "notes_on_the_results": {"notes": ["Where the asymmetry is near 1, Vzz's sign and axis say little."]}, "run_times": {"this_property": ["r²SCAN single point with electric field gradients (20 atoms, 150 k-points): 8 s on 16 vCPUs (AMD EPYC)."]}}